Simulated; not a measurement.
{"formula": "C2H6Br3InSe", "space_group": "Pnma", "property": "band gap", "method": {"name": "HSE06, without phonons or spin–orbit coupling, but for the values that name the coupling", "program": "dft", "known_error": "In our tests on crystals of molecules or rare-gas atoms, HSE06's gap was 2 to 4.6 eV narrower than our G₀W₀'s and 3.8 narrower than one measured band gap, though 0.3 above one edge of absorption."}, "notes": ["HSE06's band edges were sought on its k-mesh, at points where the ground state's bands lie at or near their edges, and where its own levels pointed to a narrower gap. So a place that symmetry doesn't fix is usually taken from those bands, and is only rough.", "Coordinates of k are in the reciprocal axes of the conventional cell."], "structure": {"cell": {"a": 13.412, "b": 10.157, "c": 6.726}, "sites": [["In", "4c", 0.2359, 0.25, 0.1676], ["C", "8d", 0.0673, 0.1078, 0.8266], ["H", "8d", 0.0211, 0.1263, 0.9565], ["H", "8d", 0.0237, 0.1081, 0.6902], ["H", "8d", 0.1089, 0.0166, 0.8409], ["Se", "4c", 0.1641, 0.25, 0.7993], ["Br", "4c", 0.4234, 0.25, 0.1637], ["Br", "8d", 0.1708, 0.0433, 0.3297]], "relaxed_in": "r²SCAN+rVV10", "starting_structure": "a measured one from the Crystallography Open Database"}, "values": {"band_gap_eV": 4.27, "gap_type": "direct", "valence_top_at": "near k = (0, 0.22, 0)", "conduction_bottom_at": "near k = (0, 0.22, 0)", "least_direct_gap_eV": 4.27, "band_gap_with_spin_orbit_eV": 4.23}, "ground_state": {"method": "r²SCAN+rVV10", "program": "dft", "energy_above_hull_meV_per_atom": 43, "band_gap_eV": 3.57, "magnetic_order": "none"}, "notes_on_the_results": {"notes": ["The gap with spin–orbit coupling is HSE06's, less the 0.04 eV that the coupling takes from the gap in r²SCAN on this structure."]}, "run_times": {"this_property": ["HSE06 single point with band energies (52 atoms, 8 k-points, bands at 5 k-points): 20 s on 32 vCPUs (AMD EPYC).", "r²SCAN single point (52 atoms, 12 k-points): 29 s on 4 vCPUs (Intel Xeon).", "r²SCAN single point (52 atoms, 54 k-points): 12 s on 16 vCPUs (AMD EPYC).", "r²SCAN single point with band energies, 2 runs (52 atoms, 12 k-points): 18 s (bands at 40 k-points) and 34 s (bands at 12 k-points) on 16 vCPUs.", "r²SCAN+SOC single point with band energies (52 atoms, 12 k-points, with a search for the band edges over many further k-points): 24 s on 16 vCPUs (AMD EPYC).", "Together these used 36 vCPU-minutes.", "Of these, the runs added for a study of the band edges with spin–orbit coupling (methods run: r²SCAN, r²SCAN+SOC) used 25 vCPU-minutes.", "A calculation may also rest on runs that weren't added for it."]}}